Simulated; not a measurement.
{"formula": "Sc6Mg5Sn", "space_group": "Cmmm", "property": "electric field gradients and quadrupole couplings", "method": {"name": "r²SCAN", "program": "dft", "known_error": "In our tests on 74 crystals, none a known magnet or with a U, 83 quadrupole couplings lay typically 10% from the measured ones, but small ones can be far off, and in four salts with nearly degenerate d orbitals Fe's Mössbauer splittings were mostly 1.6 to 3 times too large."}, "notes": ["The gradients are for atoms at rest. Vzz is the tensor's principal value of largest size. A coupling is the size of eQVzz/h, for the isotope's tabulated quadrupole moment Q (Stone, IAEA, INDC(NDS)-0833, 2021). A site's number counts its element's sites in the structure's order.", "Spin–orbit coupling is left out, which can move the gradients at and beside Sn. In our tests it moved some heavy elements' by next to nothing, and Bi's in Bi₂Se₃ by over half.", "The gradients are those of the magnetic state, whose order, uneven filling of the orbitals or slight distortion can give a site a gradient or an asymmetry that the structure's symmetry forbids. Where it makes a site's atoms differ, the largest is given. An NQR line leaves out the hyperfine field of that order, which would split it."], "caution": "Some of these results are doubtful; see the notes after them.", "structure": {"cell": {"a": 5.077, "b": 15.25, "c": 7.081}, "sites": [["Sc", "4k", 0, 0, 0.2512], ["Sc", "8n", 0, 0.3335, 0.2487], ["Mg", "2b", 0.5, 0, 0], ["Mg", "4i", 0, 0.166, 0], ["Mg", "4j", 0, 0.1716, 0.5], ["Sn", "2c", 0.5, 0, 0.5]], "relaxed_in": "r²SCAN", "starting_structure": "a calculated one from the Alexandria database"}, "values": {"sites": {"Sc1": {"Vzz_1e21_V_per_m2": 0.48, "asymmetry": 0.73, "Vzz_axis": "at 35° to its shortest bond (to Sn)", "isotope": "45Sc", "quadrupole_coupling_size_MHz": 2.53, "highest_NQR_line_MHz": 0.512}, "Sc2": {"Vzz_1e21_V_per_m2": 0.3, "asymmetry": 0.63, "Vzz_axis": "at 50° to its shortest bond (to Mg)", "isotope": "45Sc", "quadrupole_coupling_size_MHz": 1.57, "highest_NQR_line_MHz": 0.323}, "Mg1": {"Vzz_1e21_V_per_m2": 1.53, "asymmetry": 0.07, "isotope": "25Mg", "quadrupole_coupling_size_MHz": 7.35, "highest_NQR_line_MHz": 2.2}, "Mg2": {"Vzz_1e21_V_per_m2": -0.1, "asymmetry": 0.7, "isotope": "25Mg", "quadrupole_coupling_size_MHz": 0.482, "highest_NQR_line_MHz": 0.134}, "Mg3": {"Vzz_1e21_V_per_m2": -0.61, "asymmetry": 0.52, "isotope": "25Mg", "quadrupole_coupling_size_MHz": 2.92, "highest_NQR_line_MHz": 0.837}, "Sn": {"Vzz_1e21_V_per_m2": 1.32, "asymmetry": 0.26}}}, "ground_state": {"method": "r²SCAN", "program": "dft", "energy_above_hull_meV_per_atom": 15, "magnetic_order": "antiferromagnetic"}, "notes_on_the_results": {"notes": ["At Mg1, Mg2, Mg3 and Sn, a coarser mesh of k-points may change the gradient by up to a quarter, or by 0.04 × 10²¹ V/m² where it is small.", "The remaining notes are on the crystal's structure and ground state.", "DFT often gives a metal weak moments that the real one lacks, so this one's may not be real.", "In its magnetic order, a distortion strains the crystal by up to 1.4% and shifts atoms by up to 0.02 Å, which is averaged out in the structure that is given."]}, "run_times": {"this_property": ["r²SCAN single point with electric field gradients, 2 runs (24 atoms, spin-polarised): 90 s (180 k-points) and 3.6 min (384 k-points) on 16 vCPUs (AMD EPYC)."]}}